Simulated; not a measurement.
{"formula": "Sr4BiAsO", "space_group": "I4mm", "property": "refractive index and optical absorption", "method": {"name": "r²SCAN+rVV10 by independent particles, moved to HSE06's gap, without excitons, local fields, phonons or spin–orbit coupling", "program": "dft", "known_error": "In our tests on 54 crystals with direct gaps over 1.2 eV, it missed the refractive index measured below the gap by 3% on average, while Abbe numbers were about a quarter too high, and absorption near the edge was often only half the measured."}, "notes": ["If p, d or f levels of Bi form a band edge, spin–orbit coupling mixes them, which can shrink the spread between polarisations.", "The onsets share the error of HSE06's gap. In our tests on 56 compounds of Tl, Pb or Bi, HSE06 without spin–orbit coupling missed the measured gap by 0.5 eV on average, and was usually too wide.", "Coordinates of k are in the reciprocal axes of the conventional cell.", "The remaining notes are on the crystal's structure and ground state.", "Without spin–orbit coupling, the gap in r²SCAN+rVV10 of a compound of Pb, Bi or Po can be far wider than the real one, as it is in PbTe and Bi₂Te₃.", "With spin–orbit coupling a gap in r²SCAN+rVV10 is usually too narrow, so it needn't be nearer the real one than the gap without."], "caution": "Some of these results are doubtful; see the notes after them.", "structure": {"cell": {"a": 4.888, "c": 17.271}, "sites": [["Sr", "2a", 0, 0, 0], ["Sr", "2a", 0, 0, 0.3514], ["Sr", "4b", 0, 0.5, 0.1586], ["Bi", "2a", 0, 0, 0.8036], ["As", "2a", 0, 0, 0.5315], ["O", "2a", 0, 0, 0.143]], "relaxed_in": "r²SCAN+rVV10", "starting_structure": "a calculated one, made by putting other elements into a structure from the Materials Project or the Crystallography Open Database and relaxing it with the learned potential PET-OMat"}, "values": {"refractive_index_at_long_wavelengths": 2.71, "electronic_permittivity": 7.35, "refractive_index_at_589_nm": 3.27, "refractive_index_at_589_nm_by_polarisation": {"across c": 3.36, "along c": 3.11}, "birefringence_at_long_wavelengths": 0.065, "birefringence_at_589_nm": 0.25, "abbe_number": null, "onset_of_direct_absorption_at_1_per_μm_eV": 1.73, "onset_above_band_gap_eV": 0.07, "onset_of_direct_absorption_at_10_per_μm_eV": 2.31, "direct_absorption_at_589_nm_per_μm": 6.5, "efficiency_of_an_ideal_solar_cell_0.5_μm_thick_by_direct_absorption_percent": 26.7}, "ground_state": {"method": "r²SCAN+rVV10", "program": "dft", "energy_above_hull_meV_per_atom": 0, "magnetic_order": "none"}, "notes_on_the_results": {"notes": ["Every transition is moved up by 0.25 eV, which makes the least direct gap 1.72 eV, as in HSE06. The band gap in HSE06 is 1.66 eV, and without phonons nothing is absorbed between the two.", "The transition across r²SCAN+rVV10's least direct gap, at the zone-boundary point k = (0, 0, 1), is allowed: its Kane energy 2|p|²/m is 4.04 eV, as a mean over polarisations (6.1 across c and 0.00 along c). That is summed over the 2 transitions within about 0.03 eV of the lowest.", "Some polarisation reaches 1 per μm at 1.72 eV, and at 2.31 eV all of them do, a spread of 0.58 eV. By axis, it is first reached at 1.72 eV across c and 2.31 eV along c.", "Up to 9 eV, the mean ε₂, smoothed, has a peak of 13 at 3.5 eV.", "Light of 589 nm lies above the direct gap, so the index there is the real part of a complex one, which we haven't tested and which can change fast with the wavelength. The mean index rises by 0.1303 from 656 to 486 nm, for an Abbe number of 17.4, which doesn't count, since the crystal absorbs at or near those wavelengths.", "Sunlight (AM1.5G) offers 23.6 mA/cm² above the band gap of 1.66 eV, of which a film 500 nm thick on a mirror, with no reflection at its front, absorbs 21.3 by direct transitions. With only the radiative loss of a perfect absorber with that gap, a film's efficiency would be 26.7%.", "Spin–orbit coupling, which is left out, narrows the least direct gap by 0.46 eV, and may move the onsets by as much. The absorption at 589 nm could then be much stronger. A solar cell's efficiency could be far from this one."]}, "run_times": {"this_property": ["HSE06 single point with band energies (7 atoms, 64 k-points, bands at 1 k-point): 18 s on 16 vCPUs (AMD EPYC).", "r²SCAN+rVV10 single point with independent-particle optics, 2 runs (7 atoms, 100 k-points): 27 s (1 k-point for the optics, 32 empty bands) and 2.4 min (57 empty bands) on 4 vCPUs (AMD EPYC).", "Together these used 16 vCPU-minutes."]}}